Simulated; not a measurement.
{"formula": "C6H18I4N2Pb", "space_group": "P2_1/c", "property": "orbital make-up of the electronic states", "method": {"name": "r²SCAN+rVV10, with Löwdin's projections of the states", "program": "our DFT code", "known_error": "In our tests on 61 crystals, our DFT code and VASP agreed within 0.05 eV on a centre and 1 point on a share nine times in ten, but another choice of orbitals often changes a share by 10 to 60% of itself, and typically moves a centre by 0.1 eV, or by 0.3 for an early metal's d and 0.7 for a metal's p."}, "notes": ["Our DFT code projects the states on free atoms' orbitals, made orthogonal by Löwdin's method, and our own script averages over energy, so counts and shares are approximate.", "A shell's centre is the mean energy of the middle 80% of its filled states, over all its element's atoms, and its marks are the means around their 10% and 90% points. Its count includes its share of the bonds, so a formally empty shell has one too.", "Energies are from the valence-band top, and states are counted down to −12 eV, or −17 for Pb 6s. A shell may have gaps between its marks, so its centre is a mean and needn't be a level. Weight in a distant band can pull a mark far out, and the centre too.", "The shares of the highest filled and the lowest empty state are means over any states that are degenerate with them. Those within 0.3 eV can differ, since a flatter band nearby can outweigh that state.", "The rest of the states lies in shells that aren't named, such as most elements' outer s, or in no orbital, as between the atoms.", "These states are calculated without spin–orbit coupling, which would split I 5p and Pb 6p.", "The remaining notes are on the crystal's structure and ground state.", "Without spin–orbit coupling, the gap in r²SCAN+rVV10 of a halide of Tl or Pb is typically about 10% too narrow.", "With spin–orbit coupling a gap in r²SCAN+rVV10 is usually too narrow, so it needn't be nearer the real one than the gap without."], "caution": "Some of these results are doubtful; see the notes after them.", "values": {"filled_shells": {"N 2p": {"electrons_per_atom": 3.8, "centre_eV": -8.62, "lower_mark_eV": -9.9, "upper_mark_eV": -5.6}, "H 1s": {"electrons_per_atom": 0.6, "centre_eV": -6.08, "lower_mark_eV": -9.9, "upper_mark_eV": -3.0}, "Pb 6s": {"electrons_per_atom": 2.0, "centre_eV": -6.91, "lower_mark_eV": -9.0, "upper_mark_eV": -1.5}, "Pb 6p": {"electrons_per_atom": 1.6, "centre_eV": -3.2, "lower_mark_eV": -11.2, "upper_mark_eV": -1.7}, "C 2p": {"electrons_per_atom": 3.0, "centre_eV": -5.22, "lower_mark_eV": -8.9, "upper_mark_eV": -2.9}, "I 5p": {"electrons_per_atom": 5.5, "centre_eV": -1.23, "lower_mark_eV": -2.5, "upper_mark_eV": -0.6}}, "shares_within_0.3_eV_of_the_valence_band_top_percent": {"I 5p": 79, "Pb 6s": 17, "Pb 6p": 2, "C 2p": 1, "the rest": 1}, "shares_within_0.3_eV_of_the_conduction_band_bottom_percent": {"Pb 6p": 77, "I 5p": 9, "H 1s": 1, "the rest": 12}, "shares_of_the_highest_filled_state_percent": {"I 5p": 78, "Pb 6s": 20, "the rest": 1}, "shares_of_the_lowest_empty_state_percent": {"Pb 6p": 80, "I 5p": 7, "H 1s": 1, "the rest": 12}}, "structure": {"cell": {"a": 11.605, "b": 8.349, "c": 9.054, "beta": 107.35}, "sites": [["N", "4e", 0.2447, 0.0051, 0.6767], ["H", "4e", 0.1764, 0.538, 0.0843], ["H", "4e", 0.211, 0.0245, 0.7683], ["H", "4e", 0.2693, 0.1164, 0.6457], ["H", "4e", 0.3105, 0.7223, 0.251], ["H", "4e", 0.3426, 0.6909, 0.9965], ["H", "4e", 0.4115, 0.5625, 0.3281], ["H", "4e", 0.3853, 0.0959, 0.4821], ["H", "4e", 0.4798, 0.7214, 0.1413], ["H", "4e", 0.4918, 0.5846, 0.8478], ["Pb", "2a", 0, 0, 0], ["C", "4e", 0.3479, 0.6105, 0.223], ["C", "4e", 0.4069, 0.6346, 0.0966], ["C", "4e", 0.4582, 0.0178, 0.5486], ["I", "4e", 0.0529, 0.6836, 0.8276], ["I", "4e", 0.2805, 0.0825, 0.0798]], "relaxed_in": "r²SCAN+rVV10", "starting_structure": "a measured one from the Crystallography Open Database"}, "ground_state": {"method": "r²SCAN+rVV10", "program": "our DFT code", "energy_above_hull_meV_per_atom": 42, "magnetic_order": "none"}, "notes_on_the_results": {"notes": ["What a shell has below the lowest energy that is counted, as in the 2s bands of N, O and F, is left out, so its count can be short. That limit may run through a band here, so the marks and centres of Pb 6p may depend on it.", "The remaining notes are on the crystal's structure and ground state.", "The ground state's band edges weren't searched for again with spin–orbit coupling, so its gap with that may be too wide."]}, "run_times": {"this_property": ["Our DFT code, r²SCAN+rVV10 single point with density of states (62 atoms, 3×3×3 k-mesh, 245-point k-mesh for the density of states): 1.8 min on 16 vCPUs (AMD EPYC)."]}}